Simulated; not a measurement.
{"formula": "Ca3Ag2Si4", "space_group": "C2/m", "property": "relaxed structure and formation energy", "method": {"name": "r²SCAN", "program": "dft", "known_error": "On alloys and other crystals with few anions or none in our tests, it missed measured formation enthalpies by 0.05 eV per atom and volumes by 1.5% on average. Its competing phases and elements may have used any of our builds. Put on one zero, their energies agreed within 0.13 meV per atom in nine of ten, but about one magnetic run in fifty ended in another state."}, "notes": ["A learned potential took the relaxation's first steps, and DFT finished it. No distortion of lower symmetry was looked for, except any that an order of spins or orbitals brings, so the crystal may be unstable against one.", "The hull is built from a list of measured and predicted phases of these elements, in the same method. Most of those were relaxed by a learned potential and then loosely by DFT, which in a few left the potential's cell as it was.", "In our tests the cohesive energies of 22 transition metals missed by 0.4 eV per atom on average, and a compound carries its elements' errors in proportion.", "The states at the Fermi level are averaged over about 0.1 eV.", "A label such as Ca1 counts that element's sites, in the structure's order.", "The formation energy is relative to fcc Ca, fcc Ag and diamond Si.", "Our list of phases has no other structure of this formula, so none was compared."], "values": {"formation_energy_eV_per_atom": -0.44, "energy_above_hull_meV_per_atom": 51, "cohesive_energy_eV_per_atom": 3.85, "band_gap_eV": 0.0, "states_at_fermi_level_per_eV_per_atom": 0.38, "unenhanced_sommerfeld_coefficient_mJ_per_K2_per_mol_of_atoms": 0.9, "density_g_per_cm3": 3.79, "volume_Å3_per_atom": 21.85, "magnetic_order": "none", "dimensions_of_bonding": 3, "is_polar": false, "nearest_neighbours_Å": {"Si–Si": 2.28, "Ag–Si": 2.45, "Ca–Si": 3.17}, "neighbours": {"Ca1": "8 Si (4 at 3.21, 2 at 3.30 and 2 at 3.35 Å) and 4 Ag at 3.22 Å", "Ca2": "8 Si at 3.17 to 3.39 Å and 4 Ag (2 at 3.24, 1 at 3.27 and 1 at 3.29 Å)", "Ag": "3 Si (2 at 2.45 and 1 at 2.46 Å) and 6 Ca at 3.22 to 3.29 Å", "Si1": "1 Si at 2.28 Å, 2 Ag at 2.45 Å and 6 Ca at 3.17 to 3.39 Å", "Si2": "2 Si at 2.40 Å, 1 Ag at 2.46 Å and 6 Ca at 3.21 to 3.30 Å"}, "lowest_mixture_of_other_formulas": [{"formula": "Ca2AgSi3", "space_group": "Fmmm", "share_of_atoms": 0.794, "formation_energy_eV_per_atom": -0.516, "structure_is_from": "the Materials Project"}, {"formula": "Ca3AgSi3", "space_group": "C2/m", "share_of_atoms": 0.111, "formation_energy_eV_per_atom": -0.544, "structure_is_by_analogy": true}, {"formula": "Ca2Ag7", "space_group": "Cmcm", "share_of_atoms": 0.095, "formation_energy_eV_per_atom": -0.218, "structure_is_from": "the Materials Project"}], "energy_above_that_mixture_meV_per_atom": 51}, "structure": {"cell": {"a": 11.397, "b": 4.095, "c": 8.574, "beta": 100.68}, "sites": [["Ca", "2a", 0, 0, 0], ["Ca", "4i", 0.3361, 0, 0.332], ["Ag", "4i", 0.3879, 0, 0.7227], ["Si", "4i", 0.0516, 0, 0.3977], ["Si", "4i", 0.2789, 0, 0.9444]], "relaxed_in": "r²SCAN", "before_relaxation": {"source": "a calculated one from the Alexandria database", "space_group": "C2/m", "cell": {"a": 11.365, "b": 4.157, "c": 8.581, "beta": 101.15}, "sites": [["Ca", "2a", 0, 0, 0], ["Ca", "4i", 0.3362, 0, 0.3292], ["Ag", "4i", 0.3869, 0, 0.7221], ["Si", "4i", 0.0521, 0, 0.3985], ["Si", "4i", 0.2769, 0, 0.9458]]}}, "notes_on_the_results": {"notes": ["No moments survive from a start with parallel spins."]}, "run_times": {"relaxation_and_ground_state": ["The learned potential PET-MAD, first guess at the structure, which DFT may not use (9 atoms): 13 s on 4 vCPUs (AMD EPYC).", "r²SCAN single point, 2 runs (9 atoms): 8 s (180 k-points, light settings) and 15 s (48 k-points, spin-polarised) on 4 vCPUs (AMD EPYC).", "r²SCAN single point, 2 runs (9 atoms): 7 s (180 k-points, spin-polarised, light settings) and 8 s (480 k-points) on 16 vCPUs (AMD EPYC).", "r²SCAN relaxation, 2 runs (9 atoms): 7 s (200 k-points, 6 steps) and 12 s (480 k-points, 4 steps) on 16 vCPUs (AMD EPYC).", "r²SCAN single point with band energies (9 atoms, 240 k-points, bands at 347 k-points): 13 s on 16 vCPUs (AMD EPYC).", "Together these used 15 vCPU-minutes."]}}